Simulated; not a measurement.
{"formula": "ZrSnSi2O7", "space_group": "C2", "property": "Raman spectrum", "method": {"name": "harmonic modes at Γ, from force constants, Born charges and Raman tensors by perturbation theory in r²SCAN, with Placzek's formula for a powder's areas at 532 nm and 300 K, off resonance", "program": "The DFT code, with our own scripts for the modes, their symmetries and their areas", "known_error": "In our tests on 40 insulators, half of 110 measured Raman lines were met within 1.4%, and nine in ten within 7%; the line of largest area was the one that is measured strongest in 8 of 10 crystals (whose spectra we took from memory), and no efficiency was set against a measured one."}, "notes": ["Strongest means of largest area. Widths aren't calculated, and a narrow line may stand taller.", "Only a few kinds of bond are examined in naming a mode's motion, so it may also stretch others.", "Stability away from Γ wasn't calculated.", "The values leave out spin–orbit coupling.", "The remaining notes are on the crystal's structure and ground state.", "The gap in r²SCAN is typically 20 to 30% too narrow, by our tests."], "caution": "Some of these results are doubtful; see the notes after them.", "values": {"lines_allowed_by_symmetry": 30, "strongest_line_cm-1": 180, "strongest_line_percent_of_area": 21, "strongest_line_efficiency_1e-9_per_cm_per_sr": 120, "total_efficiency_1e-9_per_cm_per_sr": 580, "lines": [{"frequency_cm-1": 38, "symmetry": "B", "area_percent_of_strongest": null, "kinetic_energy_and_motion": "Sn 58%, O 31%"}, {"frequency_cm-1": 80, "symmetry": "B", "area_percent_of_strongest": 18, "kinetic_energy_and_motion": "Sn 42%, O 32%, Zr 24%"}, {"frequency_cm-1": 134, "symmetry": "B", "area_percent_of_strongest": 25, "kinetic_energy_and_motion": "O 65%, Sn 28%"}, {"frequency_cm-1": 150, "symmetry": "A", "area_percent_of_strongest": 33, "kinetic_energy_and_motion": "Sn 49%, O 30%"}, {"frequency_cm-1": 156, "symmetry": "A", "area_percent_of_strongest": 51, "kinetic_energy_and_motion": "O 79%; bends Si₂O₇ groups"}, {"frequency_cm-1": 180, "symmetry": "A", "area_percent_of_strongest": 100, "kinetic_energy_and_motion": "O 87%"}, {"frequency_cm-1": 201, "symmetry": "B", "area_percent_of_strongest": 13, "kinetic_energy_and_motion": "O 61%, Si 24%; turns Si₂O₇ groups"}, {"frequency_cm-1": 233, "symmetry": "B", "area_percent_of_strongest": 4, "kinetic_energy_and_motion": "O 67%, Zr 27%"}, {"frequency_cm-1": 235, "symmetry": "A", "area_percent_of_strongest": 9, "kinetic_energy_and_motion": "O 57%, Zr 36%"}, {"frequency_cm-1": 267, "symmetry": "B", "area_percent_of_strongest": 5, "kinetic_energy_and_motion": "O 50%, Zr 44%"}, {"frequency_cm-1": 292, "symmetry": "B", "area_percent_of_strongest": 17, "kinetic_energy_and_motion": "O 83%"}, {"frequency_cm-1": 301, "symmetry": "A", "area_percent_of_strongest": 11, "kinetic_energy_and_motion": "O 80%, Zr 16%; stretches Zr–O"}, {"frequency_cm-1": 358, "symmetry": "A", "area_percent_of_strongest": 8, "kinetic_energy_and_motion": "O 87%; bends Si₂O₇ groups"}, {"frequency_cm-1": 369, "symmetry": "B", "area_percent_of_strongest": 2, "kinetic_energy_and_motion": "O 91%; bends Si₂O₇ groups"}, {"frequency_cm-1": 394, "symmetry": "B", "area_percent_of_strongest": 11, "kinetic_energy_and_motion": "O 95%; bends Si₂O₇ groups"}, {"frequency_cm-1": 412, "symmetry": "B", "area_percent_of_strongest": 2, "kinetic_energy_and_motion": "O 52%, Si 46%; bends Si₂O₇ groups"}, {"frequency_cm-1": 412, "symmetry": "A", "area_percent_of_strongest": 12, "kinetic_energy_and_motion": "O 97%; bends Si₂O₇ groups"}, {"frequency_cm-1": 458, "symmetry": "A", "area_percent_of_strongest": 3, "kinetic_energy_and_motion": "O 69%, Si 29%; bends Si₂O₇ groups"}, {"frequency_cm-1": 489, "symmetry": "B", "area_percent_of_strongest": "<1", "kinetic_energy_and_motion": "O 60%, Si 34%; bends Si₂O₇ groups"}, {"frequency_cm-1": 514, "symmetry": "A", "area_percent_of_strongest": 87, "kinetic_energy_and_motion": "O 79%, Si 19%; bends Si₂O₇ groups"}, {"frequency_cm-1": 535, "symmetry": "A", "area_percent_of_strongest": 2, "kinetic_energy_and_motion": "O 63%, Si 33%; bends Si₂O₇ groups"}, {"frequency_cm-1": 550, "symmetry": "B", "area_percent_of_strongest": 2, "kinetic_energy_and_motion": "O 61%, Si 30%; bends Si₂O₇ groups"}, {"frequency_cm-1": 662, "symmetry": "A", "area_percent_of_strongest": 5, "kinetic_energy_and_motion": "Si 68%, O 32%; stretches Si–O symmetrically"}, {"frequency_cm-1": 855, "symmetry": "B", "area_percent_of_strongest": 4, "kinetic_energy_and_motion": "O 88%; stretches Si–O"}, {"frequency_cm-1": 866, "symmetry": "B", "area_percent_of_strongest": 4, "kinetic_energy_and_motion": "O 58%, Si 42%; stretches Si–O antisymmetrically"}, {"frequency_cm-1": 871, "symmetry": "A", "area_percent_of_strongest": 10, "kinetic_energy_and_motion": "O 65%, Si 35%; stretches Si–O antisymmetrically"}, {"frequency_cm-1": 887, "symmetry": "B", "area_percent_of_strongest": 18, "kinetic_energy_and_motion": "O 59%, Si 41%; stretches Si–O antisymmetrically"}, {"frequency_cm-1": 899, "symmetry": "A", "area_percent_of_strongest": 25, "kinetic_energy_and_motion": "O 61%, Si 39%; stretches Si–O antisymmetrically"}, {"frequency_cm-1": 960, "symmetry": "A", "area_percent_of_strongest": 3, "kinetic_energy_and_motion": "O 82%, Si 18%; stretches Si–O symmetrically"}, {"frequency_cm-1": 1027, "symmetry": "B", "area_percent_of_strongest": "<1", "kinetic_energy_and_motion": "O 86%; stretches Si–O antisymmetrically"}], "optical_modes_by_where_symmetry_allows_them": {"Raman and infrared": "14A + 16B"}, "mean_electronic_permittivity": 3.91}, "structure": {"cell": {"a": 7.02, "b": 8.729, "c": 4.664, "beta": 100.35}, "sites": [["Zr", "2a", 0, 0, 0], ["Sn", "2a", 0, 0.3923, 0], ["Si", "4c", 0.2116, 0.6828, 0.4285], ["O", "2b", 0, 0.6304, 0.5], ["O", "4c", 0.1375, 0.1949, 0.2633], ["O", "4c", 0.1836, 0.8407, 0.2375], ["O", "4c", 0.2082, 0.0462, 0.7556]], "relaxed_in": "r²SCAN", "starting_structure": "a calculated one from the Open Quantum Materials Database"}, "ground_state": {"method": "r²SCAN", "program": "dft", "energy_above_hull_meV_per_atom": 100, "magnetic_order": "none"}, "notes_on_the_results": {"notes": ["Its lines under 50 cm⁻¹ aren't counted among the strongest, in the shares or in the efficiencies. They lie close to the laser's own line, and their areas go nearly as the inverse square of an unsure frequency. As calculated, and in percent of the strongest line above 50 cm⁻¹, the area is 67 at 38 cm⁻¹.", "The line at 514 cm⁻¹ is 87% as strong as the strongest, so a small error could make them change places.", "In the vibration at 180 cm⁻¹, with the largest move of an atom taken as 0.1 Å, the first-order changes of length include −0.01 to +0.03 Å for Zr–O (2.05 to 2.22 Å long, and changing most at 2.22) and −0.06 to +0.10 Å for Sn–O (2.23 to 2.54 Å long, and changing most at 2.54).", "For the three strongest lines above 50 cm⁻¹, the sites with at least 15% of the kinetic energy are: O2 (40%) and O4 (34%) in the A line at 180 cm⁻¹; O4 (44%), Si (19%) and O2 (17%) in the A line at 514 cm⁻¹; O3 (36%) and O1 (31%) in the A line at 156 cm⁻¹. An element's sites are numbered in the structure's order.", "The polar mode at 38 cm⁻¹ is so soft that a small error in the forces would move it far.", "Polar modes are given at their transverse frequencies, with only the Raman area that is scattered within about 15 cm⁻¹ of those. Their longitudinal and oblique waves scatter at other frequencies, up to 1083 cm⁻¹, and are left out of the lines, the total and the shares."]}, "run_times": {"this_property": ["r²SCAN DFPT Γ-point phonons, permittivity and Born charges with their ground state (11 atoms, 75 k-points, further k-points of its own for the field's response): 45 s on 16 vCPUs (Intel Xeon).", "r²SCAN DFPT Raman tensors and χ⁽²⁾ with their ground state (11 atoms, 36 k-points, 80-point k-mesh for the density and further k-points of its own for the field's response): 1.9 min on 16 vCPUs (Intel Xeon).", "Together these used 42 vCPU-minutes."]}}